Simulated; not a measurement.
{"formula": "In2GeS4", "space_group": "Pnma", "property": "point defect", "of": {"defect": "S vacancy", "site": ["S", "4c", 0.3803, 0.25, 0.4741]}, "method": {"name": "r²SCAN supercell at one k-point, searched from several starting structures in PBEsol, corrected for its size, and set against HSE06's band edges", "program": "VASP 6.6.1, with our DFT code for the band edges and the permittivity, and pydefect 0.10.1 for the correction", "known_error": "Seven anion vacancies' levels were 0.6 eV from measured ones on average; formation energies were 0.5 eV off for Schottky and Frenkel pairs, nearly all in halides, and a like calculation of neutral oxygen vacancies was 0.8 eV off."}, "notes": ["Only the nearest neighbours are listed, so longer bonds may be left out."], "caution": "Some of these results are doubtful; see the notes after them.", "structure": {"cell": {"a": 12.707, "b": 3.891, "c": 12.839}, "sites": [["In", "4c", 0.0711, 0.25, 0.0955], ["In", "4c", 0.1247, 0.25, 0.6371], ["Ge", "4c", 0.3189, 0.25, 0.8662], ["S", "4c", 0.0889, 0.25, 0.4478], ["S", "4c", 0.265, 0.25, 0.1877], ["S", "4c", 0.3803, 0.25, 0.4741], ["S", "4c", 0.4673, 0.25, 0.7421]], "relaxed_in": "r²SCAN", "starting_structure": "a guess, made by putting other elements into another crystal's structure, and relaxing or resizing it with learned potentials"}, "values": {"host_band_gap_eV": 1.29, "stable_charges": [2, 0], "further_charges_may_be_stable": true, "transition_levels": [{"charges": "+2/0", "above_valence_band_eV": 0.84, "below_conduction_band_eV": 0.46}], "formation_energy_with_fermi_level_at_valence_band_top_eV": {"+2": 0.14, "0": 1.81}, "formation_energy_with_fermi_level_in_mid_gap_eV": 1.43, "growth_for_these_energies": {"favours_the_defect": "most", "chemical_potentials_from_elements_at_0_K_eV": {"S": -0.6}, "in_equilibrium_with": ["the phases into which the crystal would decompose, in its place", "elemental Ge", "solid GeS₂ from the Materials Project"]}}, "ground_state": {"method": "r²SCAN", "program": "our DFT code", "energy_above_hull_meV_per_atom": 43, "magnetic_order": "none"}, "notes_on_the_results": {"notes": ["Charges from +2 to 0 were calculated, in a supercell of 84 atoms whose images lie 11.7 Å apart. There, at one mean-value k-point, away from Γ, VASP relaxed ten defect structures with PBEsol, and then, with r²SCAN, the best at each charge that the defect held. A relaxation stops, often at its first step in the second functional, once it is predicted to gain under 4 meV more in the first or 8 meV in the second, and that gain is counted. One that runs out of steps may have up to 50 meV left. The size correction (after Kumagai and Oba) uses a static permittivity of 13 to 21 by axis. Of three sites it is on the one that is lowest at a charge of +2, by 0.23 and 0.24 eV in PBEsol. Its other charges were started only there, and on another site its levels may differ. Of the four sites that S has, only three were calculated.", "Aligned by the mean electrostatic potential, HSE06's valence-band top lies 0.27 eV below r²SCAN's, and its conduction-band bottom 0.13 eV above r²SCAN's, whose gap is 0.90 eV with the supercell's settings. Unless it is said below, a deep level stays put while those edges move, so its depth changes by that edge's shift.", "The level (+2/0) takes more than one electron at once (negative U), and there the charge +1 lies 0.11 eV higher with its electron self-trapped (and its self-interaction taken out).", "At a charge of +2, its 3 nearest In (at first 2.57 Å away) move about 0.35 Å outwards. At a charge of 0, one In atom nearby moves 1.2 Å towards the site, and then has 4 S at 2.70 to 3.17 Å.", "These energies put the crystal 43 meV per atom above its competing phases of other formulas, so it is taken as level with them, which narrows the chemical potentials' range or fixes them.", "The following capture's numbers are only for information, and aren't settled, since one of its two states is never stable. At a charge of +1 the defect can capture a hole from the valence-band top, which frees 0.95 eV. The atoms then move, by 5.8 amu^½ Å in mass-weighted distance, and give 0.73 eV to phonons, so the emission peaks at 0.22 eV. Of that relaxation, 0.11 eV is the correction for the cell's size, mostly for the ions' polarisation beyond it. The motion and its forces are only those within the cell. By the forces that set off that motion, the phonons' mean energy is 22 meV, and so the Huang–Rhys factor is 33. That makes the band 0.30 eV wide at half its height in the cold, and 0.47 eV at 300 K. The two states' parabolas cross 0.02 eV up, which is the classical barrier to capture without light. Any error in HSE06's gap passes into these energies. This capture is at the level (+2/+1), 0.95 eV above the valence-band top and 0.35 eV below the conduction-band bottom. That isn't among the levels above, since the state at a charge of +1 misses being stable by 0.11 eV where it comes nearest. In that state the electron traps itself. 38% of its orbital is on one In, with 39% in all on four S nearby. The In's 5 bonds to S, of 2.52 to 2.67 Å, lengthen by between 0.07 and 0.24 Å. The In moves 0.42 Å relative to those neighbours.", "No run was made at a negative charge, since the search stops where PBEsol shows no level of the defect's own for more electrons, so such a state isn't ruled out.", "A separate search, for the crystal's doping limits, found this defect lower, with a formation energy at the valence-band top of 3.52 eV at a charge of −2, though perhaps on another site. So a stable charge or a level may be missing or wrong here.", "With the Fermi level at the valence-band top, the formation energy is 1.08 eV at a charge of +1. By these runs that charge is never stable.", "The remaining notes are on the crystal's structure and ground state.", "At its size, the gap in r²SCAN is typically 20 to 40% too narrow, by our tests, and can be under half the real one."]}, "run_times": {"this_property": ["Our DFT code, r²SCAN single point (28 atoms, 20 k-points): 21 s on 4 vCPUs (AMD EPYC).", "Our DFT code, HSE06 single point (28 atoms, 24 k-points): 3.4 min on 32 vCPUs (AMD EPYC).", "Our DFT code, r²SCAN single point with band energies (28 atoms, 32 k-points, bands at 4 k-points): 24 s on 4 vCPUs (AMD EPYC).", "Our DFT code, r²SCAN DFPT Γ-point phonons, permittivity and Born charges with their ground state (28 atoms, 40 k-points, 176-point k-mesh for the density and further k-points of its own for the field's response): 5.3 min on 16 vCPUs (AMD EPYC).", "pydefect, finite-size charge corrections, 15 runs: 2 to 6 s each on 4 vCPUs, summing to 43 s.", "Its runs, timed or not, include those on the perfect crystal, and any on an element, but not those behind its hull of competing phases."]}}